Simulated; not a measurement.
{"formula": "C30H34N8O8", "space_group": "P-1", "property": "electric field gradients and quadrupole couplings", "method": {"name": "r²SCAN+rVV10", "program": "dft", "known_error": "In our tests on 74 crystals, 83 quadrupole couplings of various elements lay typically 10% from the measured ones, and within 25% four times in five, though small ones can be far off."}, "notes": ["The gradients are for atoms at rest. Vzz is the tensor's principal value of largest size. A coupling is the size of eQVzz/h, for the isotope's tabulated quadrupole moment Q (Stone, IAEA, INDC(NDS)-0833, 2021). A site's number counts its element's sites in the structure's order.", "Our tests had no ²H, and no ¹⁴N in a molecule. Where water or a CH₃, NH₃ or NH₄ group turns, a measured coupling is an average, and can be far smaller.", "The remaining notes are on the crystal's structure and ground state.", "In a crystal of molecules, the gap in r²SCAN+rVV10 was typically 35 to 45% narrower than by G₀W₀ in our tests."], "caution": "Some of these results are doubtful; see the notes after them.", "values": {"sites": {"C1": {"Vzz_1e21_V_per_m2": -0.64, "asymmetry": 0.84}, "C2": {"Vzz_1e21_V_per_m2": 2.93, "asymmetry": 0.53}, "C3": {"Vzz_1e21_V_per_m2": 0.63, "asymmetry": 0.39}, "C4": {"Vzz_1e21_V_per_m2": 4.1, "asymmetry": 0.72}, "C5": {"Vzz_1e21_V_per_m2": 3.08, "asymmetry": 0.73}, "C6": {"Vzz_1e21_V_per_m2": 2.66, "asymmetry": 0.31}, "C7": {"Vzz_1e21_V_per_m2": 3.19, "asymmetry": 0.13}, "C8": {"Vzz_1e21_V_per_m2": 2.69, "asymmetry": 0.49}, "C9": {"Vzz_1e21_V_per_m2": 2.9, "asymmetry": 0.17}, "C10": {"Vzz_1e21_V_per_m2": 3.25, "asymmetry": 0.12}, "C11": {"Vzz_1e21_V_per_m2": 3.2, "asymmetry": 0.75}, "C12": {"Vzz_1e21_V_per_m2": 3.17, "asymmetry": 0.53}, "C13": {"Vzz_1e21_V_per_m2": 3.05, "asymmetry": 0.46}, "C14": {"Vzz_1e21_V_per_m2": 3.79, "asymmetry": 0.05}, "C15": {"Vzz_1e21_V_per_m2": 3.28, "asymmetry": 0.16}, "H1": {"Vzz_1e21_V_per_m2": 2.81, "asymmetry": 0.06, "isotope": "2H", "quadrupole_coupling_size_MHz": 0.194, "highest_NQR_line_MHz": 0.149}, "H2": {"Vzz_1e21_V_per_m2": 2.72, "asymmetry": 0.02, "isotope": "2H", "quadrupole_coupling_size_MHz": 0.188, "highest_NQR_line_MHz": 0.142}, "H3": {"Vzz_1e21_V_per_m2": 2.82, "asymmetry": 0.07, "isotope": "2H", "quadrupole_coupling_size_MHz": 0.195, "highest_NQR_line_MHz": 0.15}, "H4": {"Vzz_1e21_V_per_m2": 3.63, "asymmetry": 0.11, "isotope": "2H", "quadrupole_coupling_size_MHz": 0.251, "highest_NQR_line_MHz": 0.195}, "H5": {"Vzz_1e21_V_per_m2": 2.64, "asymmetry": 0.07, "isotope": "2H", "quadrupole_coupling_size_MHz": 0.183, "highest_NQR_line_MHz": 0.14}, "H6": {"Vzz_1e21_V_per_m2": 2.72, "asymmetry": 0.03, "isotope": "2H", "quadrupole_coupling_size_MHz": 0.188, "highest_NQR_line_MHz": 0.143}, "H7": {"Vzz_1e21_V_per_m2": 2.88, "asymmetry": 0.08, "isotope": "2H", "quadrupole_coupling_size_MHz": 0.199, "highest_NQR_line_MHz": 0.153}, "H8": {"Vzz_1e21_V_per_m2": 3.43, "asymmetry": 0.14, "isotope": "2H", "quadrupole_coupling_size_MHz": 0.237, "highest_NQR_line_MHz": 0.186}, "H9": {"Vzz_1e21_V_per_m2": 2.86, "asymmetry": 0.03, "isotope": "2H", "quadrupole_coupling_size_MHz": 0.198, "highest_NQR_line_MHz": 0.15}, "H10": {"Vzz_1e21_V_per_m2": 2.44, "asymmetry": 0.26, "isotope": "2H", "quadrupole_coupling_size_MHz": 0.169, "highest_NQR_line_MHz": 0.138}, "H11": {"Vzz_1e21_V_per_m2": 2.71, "asymmetry": 0.03, "isotope": "2H", "quadrupole_coupling_size_MHz": 0.188, "highest_NQR_line_MHz": 0.142}, "H12": {"Vzz_1e21_V_per_m2": 2.71, "asymmetry": 0.07, "isotope": "2H", "quadrupole_coupling_size_MHz": 0.187, "highest_NQR_line_MHz": 0.144}, "H13": {"Vzz_1e21_V_per_m2": 2.7, "asymmetry": 0.03, "isotope": "2H", "quadrupole_coupling_size_MHz": 0.187, "highest_NQR_line_MHz": 0.141}, "H14": {"Vzz_1e21_V_per_m2": 2.89, "asymmetry": 0.06, "isotope": "2H", "quadrupole_coupling_size_MHz": 0.199, "highest_NQR_line_MHz": 0.153}, "H15": {"Vzz_1e21_V_per_m2": 2.74, "asymmetry": 0.04, "isotope": "2H", "quadrupole_coupling_size_MHz": 0.189, "highest_NQR_line_MHz": 0.144}, "H16": {"Vzz_1e21_V_per_m2": 1.21, "asymmetry": 0.21, "isotope": "2H", "quadrupole_coupling_size_MHz": 0.084, "highest_NQR_line_MHz": 0.067}, "H17": {"Vzz_1e21_V_per_m2": 2.79, "asymmetry": 0.05, "isotope": "2H", "quadrupole_coupling_size_MHz": 0.193, "highest_NQR_line_MHz": 0.147}, "O1": {"Vzz_1e21_V_per_m2": -13.5, "asymmetry": 0.78, "isotope": "17O", "quadrupole_coupling_size_MHz": 8.39, "highest_NQR_line_MHz": 2.3}, "O2": {"Vzz_1e21_V_per_m2": -14.2, "asymmetry": 0.22, "isotope": "17O", "quadrupole_coupling_size_MHz": 8.78, "highest_NQR_line_MHz": 2.61}, "O3": {"Vzz_1e21_V_per_m2": -14.6, "asymmetry": 0.28, "isotope": "17O", "quadrupole_coupling_size_MHz": 9.03, "highest_NQR_line_MHz": 2.67}, "O4": {"Vzz_1e21_V_per_m2": 11.4, "asymmetry": 0.07, "isotope": "17O", "quadrupole_coupling_size_MHz": 7.07, "highest_NQR_line_MHz": 2.12}, "N1": {"Vzz_1e21_V_per_m2": -9.6, "asymmetry": 0.3, "Vzz_axis": "at 57° to its shortest bond (to C)", "isotope": "14N", "quadrupole_coupling_size_MHz": 4.74, "highest_NQR_line_MHz": 3.91}, "N2": {"Vzz_1e21_V_per_m2": -7.25, "asymmetry": 0.88, "Vzz_axis": "at 86° to the line to its nearest atom, an H", "isotope": "14N", "quadrupole_coupling_size_MHz": 3.58, "highest_NQR_line_MHz": 3.48}, "N3": {"Vzz_1e21_V_per_m2": -7.94, "asymmetry": 0.27, "Vzz_axis": "at 59° to its shortest bond (to C)", "isotope": "14N", "quadrupole_coupling_size_MHz": 3.92, "highest_NQR_line_MHz": 3.21}, "N4": {"Vzz_1e21_V_per_m2": -11.3, "asymmetry": 0.21, "Vzz_axis": "at 43° to its shortest bond (to C)", "isotope": "14N", "quadrupole_coupling_size_MHz": 5.59, "highest_NQR_line_MHz": 4.5}}}, "structure": {"cell": {"a": 6.533, "b": 7.796, "c": 15.21, "alpha": 96.65, "beta": 102.5, "gamma": 105.06}, "sites": [["C", "2i", 0.0028, 0.0472, 0.0471], ["C", "2i", 0.124, 0.5684, 0.1149], ["C", "2i", 0.2149, 0.9189, 0.9517], ["C", "2i", 0.22, 0.8225, 0.8611], ["C", "2i", 0.2244, 0.4337, 0.6584], ["C", "2i", 0.2435, 0.9237, 0.3077], ["C", "2i", 0.2577, 0.3216, 0.5886], ["C", "2i", 0.28, 0.8072, 0.2343], ["C", "2i", 0.3259, 0.5707, 0.0984], ["C", "2i", 0.3644, 0.5026, 0.3664], ["C", "2i", 0.4118, 0.3991, 0.2978], ["C", "2i", 0.4704, 0.7548, 0.4964], ["C", "2i", 0.468, 0.3543, 0.5754], ["C", "2i", 0.487, 0.2994, 0.8465], ["C", "2i", 0.49, 0.8208, 0.2225], ["H", "2i", -0.0253, 0.4687, 0.0734], ["H", "2i", 0.042, 0.9656, 0.0986], ["H", "2i", 0.0641, 0.4118, 0.6717], ["H", "2i", 0.0964, 0.8321, 0.6727], ["H", "2i", 0.0734, 0.9135, 0.3074], ["H", "2i", 0.135, 0.1751, 0.067], ["H", "2i", 0.1204, 0.2113, 0.5475], ["H", "2i", 0.1707, 0.8309, 0.5807], ["H", "2i", 0.2003, 0.472, 0.376], ["H", "2i", 0.1996, 0.1313, 0.4303], ["H", "2i", 0.2635, 0.8435, 1.0049], ["H", "2i", 0.2843, 0.2884, 0.2507], ["H", "2i", 0.3451, 0.0479, 0.968], ["H", "2i", 0.3362, 0.4723, 0.0443], ["H", "2i", 0.3251, 0.2949, 0.8552], ["H", "2i", 0.3679, 0.6751, 0.8009], ["H", "2i", 0.3696, 0.0784, 0.7312], ["O", "2i", 0.0699, 0.8677, 0.6129], ["O", "2i", 0.0904, 0.8203, 0.7888], ["O", "2i", 0.2765, 0.7359, 0.4944], ["O", "2i", 0.375, 0.743, 0.8666], ["N", "2i", 0.0982, 0.6835, 0.1805], ["N", "2i", 0.3601, 0.1276, 0.4379], ["N", "2i", 0.3859, 0.5701, 0.714], ["N", "2i", 0.4079, 0.0282, 0.3706]], "relaxed_in": "r²SCAN+rVV10", "starting_structure": "a measured one from the Crystallography Open Database"}, "ground_state": {"method": "r²SCAN+rVV10", "program": "dft", "energy_above_hull_meV_per_atom": 207, "magnetic_order": "none"}, "notes_on_the_results": {"notes": ["By Löwdin's projections, N1's p orbital along the axis of Vzz holds 1.62 electrons, and the two across it 1.14 each on average; N3's p orbital along the axis of Vzz holds 1.53 electrons, and the two across it 1.18 each on average; N4's p orbital along the axis of Vzz holds 1.58 electrons, and the two across it 1.08 each on average. These counts move charge from anions to cations, so they compare only between sites with like neighbours, and to about 0.03 electron. In our tests such counts followed large changes of a gradient, but not always those of about 10%.", "Where the asymmetry is near 1, Vzz's sign and axis say little."]}, "run_times": {"this_property": ["r²SCAN+rVV10 single point with electric field gradients (80 atoms, 72 k-points): 84 s on 16 vCPUs (Intel Xeon).", "r²SCAN+rVV10 single point (80 atoms, 72 k-points): 1.7 min on 16 vCPUs (Intel Xeon).", "Together these used 50 vCPU-minutes."]}}